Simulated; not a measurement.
{"formula": "SrAs", "space_group": "Pbca", "property": "electric field gradients and quadrupole couplings", "method": {"name": "r²SCAN+rVV10", "program": "dft", "known_error": "In our tests on 74 crystals, 83 quadrupole couplings of various elements lay typically 10% from the measured ones, and within 25% four times in five, though small ones can be far off."}, "notes": ["The gradients are for atoms at rest. Vzz is the tensor's principal value of largest size. A coupling is the size of eQVzz/h, for the isotope's tabulated quadrupole moment Q (Stone, IAEA, INDC(NDS)-0833, 2021)."], "caution": "The crystal's structure or ground state is in some doubt; see the notes after the results.", "structure": {"cell": {"a": 5.923, "b": 8.264, "c": 9.838}, "sites": [["Sr", "8c", 0.1257, 0.1892, 0.1185], ["As", "8c", 0.1295, 0.0263, 0.402]], "relaxed_in": "r²SCAN+rVV10", "starting_structure": "a calculated one from the Alexandria database"}, "values": {"sites": {"Sr": {"Vzz_1e21_V_per_m2": 5.07, "asymmetry": 0.09, "isotope": "87Sr", "quadrupole_coupling_size_MHz": 37.4, "highest_NQR_line_MHz": 6.22}, "As": {"Vzz_1e21_V_per_m2": 29.0, "asymmetry": 0.05, "Vzz_axis": "towards a neighbouring As", "isotope": "75As", "quadrupole_coupling_size_MHz": 218, "highest_NQR_line_MHz": 109}}}, "ground_state": {"method": "r²SCAN+rVV10", "program": "dft", "energy_above_hull_meV_per_atom": 81, "magnetic_order": "none"}, "notes_on_the_results": {"notes": ["Among the atoms of As, Vzz lies along 4 different directions.", "By Löwdin's projections, As's p orbital along the axis of Vzz holds 0.95 electrons, and the two across it 1.43 each on average. These counts move charge from anions to cations, so they compare only between sites with like neighbours, and to about 0.03 electron. In our tests such counts followed large changes of a gradient, but not always those of about 10%.", "The remaining notes are on the crystal's structure and ground state.", "The crystal lies 81 meV per atom above another structure of this formula, one from the Materials Project in space group P-62m.", "At its size, the gap in r²SCAN+rVV10 is typically 20 to 40% too narrow, by our tests, and can be under half the real one."]}, "run_times": {"this_property": ["r²SCAN+rVV10 single point with electric field gradients (16 atoms, 90 k-points): 6 s on 16 vCPUs (AMD EPYC).", "r²SCAN+rVV10 single point (16 atoms, 90 k-points): 24 s on 16 vCPUs (Intel Xeon).", "Together these used 8.0 vCPU-minutes."]}}